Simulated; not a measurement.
{"formula": "YCoZn", "space_group": "Amm2", "property": "relaxed structure and formation energy", "method": {"name": "r²SCAN", "program": "dft", "known_error": "On magnetic metals in our tests, it missed measured formation enthalpies by 0.08 eV per atom and volumes by 2% on average. Its competing phases and elements may have used any of our builds. Put on one zero, their energies agreed within 0.13 meV per atom in nine of ten, but about one magnetic run in fifty ended in another state."}, "notes": ["A learned potential took the relaxation's first steps, and DFT finished it. No distortion of lower symmetry was looked for, except any that an order of spins or orbitals brings, so the crystal may be unstable against one.", "The hull is built from a list of measured and predicted phases of these elements, in the same method. Most of those were relaxed by a learned potential and then loosely by DFT, which in a few left the potential's cell as it was.", "In our tests the cohesive energies of 22 transition metals missed by 0.4 eV per atom on average, and a compound carries its elements' errors in proportion.", "The states at the Fermi level are averaged over about 0.1 eV.", "A label such as Y1 counts that element's sites, in the structure's order.", "The formation energy is relative to hcp Y (ferromagnetic in r²SCAN, unlike the real metal; the moments lower that metal by about 40 meV per Y atom), ferromagnetic fcc Co (lower in r²SCAN than its usual form) and hcp Zn.", "r²SCAN puts the magnetic metals Cr, Fe and Co too low in energy beside many of their compounds, so one that has been made can seem unstable, most of all where that element is among its competing phases. In our tests, the formation energies of CoSb, Co₂P, Zr₂Co, HfCo₂, FeGe, FeSi and Cr₃Si lay about 0.1 to 0.2 eV per atom above measured ones, but those of Pt's alloys with Cr or Fe (CrPt₃, FePt, FePt₃ and Fe₃Pt) lay about as far below.", "r²SCAN can give a metal moments that are too large, or that the real one lacks, and can choose the wrong order."], "caution": "Some of these results are doubtful; see the notes after them.", "structure": {"cell": {"a": 3.749, "b": 12.241, "c": 7.086}, "sites": [["Y", "2a", 0, 0, 0], ["Y", "4d", 0, 0.2132, 0.4037], ["Co", "2a", 0, 0, 0.6001], ["Co", "4e", 0.5, 0.1587, 0.1165], ["Zn", "2b", 0.5, 0, 0.3596], ["Zn", "4e", 0.5, 0.1226, 0.7162]], "relaxed_in": "r²SCAN", "before_relaxation": {"source": "a calculated one from the Open Quantum Materials Database", "space_group": "P-62m", "cell": {"a": 6.924, "c": 3.807}, "sites": [["Y", "3f", 0.4105, 0, 0], ["Co", "1a", 0, 0, 0], ["Co", "2d", "1/3", "2/3", 0.5], ["Zn", "3g", 0.7579, 0, 0.5]]}}, "values": {"formation_energy_eV_per_atom": -0.152, "energy_above_hull_meV_per_atom": 146, "cohesive_energy_eV_per_atom": 3.59, "band_gap_eV": 0.0, "states_at_fermi_level_per_eV_per_atom": 0.65, "unenhanced_sommerfeld_coefficient_mJ_per_K2_per_mol_of_atoms": 1.53, "density_g_per_cm3": 6.53, "volume_Å3_per_atom": 18.06, "magnetic_order": "ferrimagnetic", "kind_of_order_is_decided_in_this_method": false, "net_moment_μB_per_formula_unit": 0.09, "dimensions_of_bonding": 3, "is_polar": true, "nearest_neighbours_Å": {"Co–Zn": 2.53, "Y–Co": 2.82}, "neighbours": {"Y1": "5 Co (4 at 2.82 and 1 at 2.83 Å), 6 Zn (4 at 3.13 and 2 at 3.16 Å) and 2 Y at 3.58 Å", "Y2": "5 Co (2 at 2.85, 2 at 2.87 and 1 at 2.96 Å), 6 Zn (2 at 3.05, 2 at 3.11 and 2 at 3.23 Å) and 5 Y (1 at 3.58, 2 at 3.66 and 2 at 3.75 Å)", "Co1": "6 Zn (2 at 2.53 and 4 at 2.54 Å) and 3 Y (1 at 2.83 and 2 at 2.96 Å)", "Co2": "3 Zn (1 at 2.60, 1 at 2.77 and 1 at 2.87 Å) and 6 Y (2 at 2.82, 2 at 2.85 and 2 at 2.87 Å)", "Zn1": "4 Co (2 at 2.53 and 2 at 2.60 Å), 2 Zn at 2.94 Å and 6 Y (2 at 3.16 and 4 at 3.23 Å)", "Zn2": "4 Co (2 at 2.54, 1 at 2.77 and 1 at 2.87 Å), 2 Zn at 2.94 and 3.00 Å and 6 Y (2 at 3.05, 2 at 3.11 and 2 at 3.13 Å)"}, "shortest_distances_of_other_pairs_Å": {"Co–Co": 3.75}, "lowest_mixture_of_other_formulas": [{"formula": "Y3Co8", "space_group": "Im-3m", "share_of_atoms": 0.458, "formation_energy_eV_per_atom": -0.14, "structure_is_by_analogy": true}, {"formula": "YZn2", "space_group": "Imma", "share_of_atoms": 0.375, "formation_energy_eV_per_atom": -0.453, "structure_is_by_analogy": true}, {"formula": "YZn", "space_group": "Pm-3m", "share_of_atoms": 0.167, "formation_energy_eV_per_atom": -0.385, "structure_is_from": "the Materials Project"}], "energy_above_that_mixture_meV_per_atom": 146}, "notes_on_the_results": {"notes": ["Another order lies about as low in the rougher runs, and the net moment is small, so the kind of order isn't decided.", "The crystal's relaxation began in space group P-62m with 9 atoms in the primitive cell, and didn't keep that symmetry.", "Another structure of this formula, one built by analogy with a form of YRhZn, in space group Pnma, lies 17 meV per atom below the crystal. That structure has a formation energy of −0.169 eV per atom and 18.1 Å³ per atom, and is listed with 12 atoms in its primitive cell. On its own mesh of k-points, that structure's gap is zero in r²SCAN."]}, "run_times": {"relaxation_and_ground_state": ["The learned potential PET-OMat, first guess at the structure, which DFT may not use (9 atoms): 11 s on 4 vCPUs (AMD EPYC).", "r²SCAN single point, 8 runs (9 atoms): from 15 s (396 k-points, light settings) to 78 s (624 k-points, spin-polarised) on 4 vCPUs (Intel Xeon), summing to 4.8 min.", "r²SCAN single point, 12 runs (spin-polarised): from 19 s (18 atoms, 198 k-points, light settings) to 64 s (18 atoms, 216 k-points, light settings) on 16 vCPUs (Intel Xeon), summing to 7.5 min.", "r²SCAN relaxation, with its SCF unconverged (9 atoms, 360 k-points, spin-polarised): 85 s on 16 vCPUs (Intel Xeon).", "r²SCAN relaxation (9 atoms, 360 k-points, spin-polarised, 7 steps): 9.2 min on 16 vCPUs (Intel Xeon).", "r²SCAN relaxation, 2 runs (18 atoms, 150 k-points, spin-polarised): 2.0 min (7 steps) and 2.7 min (9 steps) on 16 vCPUs (Intel Xeon).", "r²SCAN single point with band energies (9 atoms, 540 k-points, bands at 226 k-points, spin-polarised): 70 s on 16 vCPUs (Intel Xeon).", "Together these used 6.7 vCPU-hours."]}}